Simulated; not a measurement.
{"formula": "GdDyS2Cl2", "space_group": "Pmm2", "property": "magnetic ground state among collinear orders", "method": {"name": "r²SCAN+rVV10", "program": "our DFT code", "known_error": "On compounds whose moments are Gd's in our tests, it told rightly whether a magnet has a net moment or is an antiferromagnet in 74 of 88, and gave a net moment to 14 of the 68 antiferromagnets. Its competing phases and elements may have used any of our builds. Put on one zero, their energies agreed within 0.13 meV per atom in nine of ten, but about one magnetic run in fifty ended in another state."}, "notes": ["The moments are spins alone, and a site's is that within a sphere whose radius is about 0.4 of its atom's shortest bond.", "Dy is calculated as trivalent, with its 4f electrons held in the core, so their moment and levels are left out. Its PAW file is pslibrary's, regenerated with an added f projector that was set by agreement with VASP.", "The gap in r²SCAN+rVV10 is usually too narrow, but the 4f levels that are left out, above all Pr's and Tb's, can really lie inside a wide gap, and make the real one narrower still."], "caution": "Some of these results are doubtful; see the notes after them.", "structure": {"cell": {"a": 4.03, "b": 5.351, "c": 7.418}, "sites": [["Gd", "1a", 0, 0, 0], ["Dy", "1d", 0.5, 0.5, 0.3193], ["S", "1b", 0, 0.5, 0.0686], ["S", "1c", 0.5, 0, 0.2565], ["Cl", "1b", 0, 0.5, 0.5542], ["Cl", "1c", 0.5, 0, 0.7598]], "relaxed_in": "r²SCAN+rVV10", "starting_structure": "a calculated one from the Open Quantum Materials Database"}, "values": {"magnetic_order_without_the_4f_moments_of_Dy": "antiferromagnetic", "kind_of_order_is_decided_in_this_method": true, "net_moment_without_the_4f_moments_of_Dy_μB_per_formula_unit": 0.0, "site_moments_without_the_4f_moments_of_Dy_μB": {"Gd": [6.95, -6.95]}, "list_of_orders": [{"order": "the ground state's order (spins opposed in all of the Gd–Gd pairs at 4.03 Å, all at 5.35 Å and all at 7.42 Å)", "energy_meV_per_magnetic_atom": -2.6}, {"order": "spins opposed in all of the Gd–Gd pairs at 4.03 Å, all at 5.35 Å and none at 7.42 Å", "energy_meV_per_magnetic_atom": -2.6}, {"order": "spins opposed in none of the Gd–Gd pairs at 4.03 Å, all at 5.35 Å and all at 7.42 Å", "energy_meV_per_magnetic_atom": -1.5}, {"order": "spins opposed in none of the Gd–Gd pairs at 4.03 Å, all at 5.35 Å and none at 7.42 Å", "energy_meV_per_magnetic_atom": -1.4}, {"order": "parallel spins", "energy_meV_per_magnetic_atom": 0}]}, "ground_state": {"method": "r²SCAN+rVV10", "program": "our DFT code", "energy_above_hull_meV_per_atom": 32}, "notes_on_the_results": {"notes": ["By their coarse meshes of k-points, the list's energies can be several meV off.", "The crystal's relaxation moved far from the starting structure.", "Spins are opposed in all of the Gd–Gd pairs at 4.03 Å and in all at 5.35 Å. The spins form alternating (111) layers, 3.0 Å apart. The pairs that S bridges at over 140° are Gd–S–Gd at 5.35 Å (158°), all opposed.", "This is the lowest state found from 12 collinear starts. The list's distances and energies, per Gd, are from rougher runs with fewer k-points, on the structure relaxed from parallel spins. With the full k-points, and relaxed only where that promised a gain, this state lies 2.6 meV per Gd below parallel spins. Relaxing this order promised next to no gain, so its structure is the one to which the parallel start relaxed. The list leaves out further states, from −1.3 up."]}}